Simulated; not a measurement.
{"property": "hyperfine couplings of a paramagnetic defect, as ESR and ENDOR would see them", "host": "wurtzite AlN", "formula": "AlN", "defect": "Mg on a site of Al next to a vacancy of N", "symbol": "Mg_Al–v_N", "charge": 1, "spin_S": "1/2", "method": "Every coupling is calculated by DFT, and not measured, in the plane-wave PAW program VASP 6.6.1 (a patched build), with the tensors as in Szász, Hornos, Marsman and Gali (Phys. Rev. B 88, 075202). Each is under its method's name: the screened hybrid HSE06; DD-PBE0, an unscreened hybrid with a share of 1/ε∞ = 0.236 of exact exchange (with ε∞ from r²SCAN in our DFT code); the meta-GGA r²SCAN; or the GGA PBEsol. With less exact exchange a trapped carrier tends to spread further. The cell has 160 sites, on r²SCAN's lattice from our DFT code, with the Γ point alone, a cutoff of 405 eV and the PAW files Al_GW, Mg_pv and N. The starting structure and the spin came from an earlier search over sites, shapes and spins, in r²SCAN and HSE06 in our DFT code. HSE06 relaxed it at that spin, aiming at forces under 0.05 eV/Å. Each method was then made self-consistent at that one structure and spin, from HSE06's orbitals. To show the one k-point's error, which is probably smaller in the hybrids, PBEsol was also run on a 2×2×2 Monkhorst–Pack mesh. The contact term includes VASP's perturbative term for the core's polarisation at N, which VASP finds with a GGA's potential in every method. It leaves out the frozen core's polarisation at Al and Mg. The calculation is scalar-relativistic, with no spin–orbit coupling, and so has no g shift and no orbital term. It has no vibrations either. Nuclear spins, moments and abundances are from EasySpin's table, after Stone (IAEA INDC(NDS)-0658 and 0650).", "lab_check": "For nuclei other than transition-metal guests' own, the method passed its check against 73 measured couplings of 45 centres: HSE06's median error in a coupling's size was 7%, with 65 within 30%. DD-PBE0's was 7%, r²SCAN's 10% and PBEsol's 19%. HSE06's median error in 16 measured quadrupole couplings' sizes was 8%, and 58 of 71 centres had the point group of their source's model. Signs weren't checked, and many of the measured values were read from abstracts or from others' tables. Another 8 measured centres have no finished calculation.", "known_error": "In tests in HSE06 on a few centres, the largest coupling of the atom with the most spin changed by up to 7% in a cell twice as large (5 centres, in SiC, AlN, Si₃N₄ and HfO₂), by up to 3% with a higher cutoff and finer grids (9 centres), and by under 1% when relaxed further (10). In the first two of those tests, weaker couplings changed by up to 11% and 6%. All of those were at the Γ point. For five more centres in smaller cells of InGaZnO₄, In₂O₃ and ZnO, three of them at a mean-value point, the higher cutoff and finer grids changed none by over 4%. In narrower gaps the spin reaches further, and the errors are larger: for Se⁺ in Si, in PBEsol, 512 sites on a mesh changed the nearest Si's coupling by about 20%, and a weaker one by over a factor of two. Each PAW file was tested on a few small radicals or free ions, against all-electron X2C in PySCF in the same functional, with the coupling's operator by our own code. Each isotope below has VASP's error in a for the worst test with s-like spin, and for the worst with pure p or d spin, whose a comes from polarisation alone, where there was such a test. Those errors are percentages of the all-electron HSE06 value, and a positive one lies on the side away from zero. With p or d spin, much of r²SCAN's and PBEsol's difference from HSE06 in a is this error in the core's treatment, so b and the atoms' spins compare the functionals more fairly. The field gradients weren't tested in that way. Quadrupole couplings of B, Zn, Ga, Ge and In may be somewhat off. Searching 61 defects again, with three times the random moves, found a lower state at 7 of their 183 stable charges (4%).", "definitions": "Couplings are for H = S·A·I, with the state's whole spin S, and include the sign of the isotope's magnetic moment. The isotropic part a is the contact term. The axial part b is half of the dipolar principal value of largest size, so an axial tensor has a + 2b along its axis and a − b across it. At g = 2, 28.0 MHz splits a line by 1 mT. Vzz is the electric field gradient's principal value of largest size, and η is |Vxx − Vyy|/|Vzz|. In the methods other than HSE06, b and Vzz are from the principal values whose axes lie nearest to HSE06's. An atom's spin is the net spin, in electrons, of all the space that is nearer to it than to any other atom, so a vacancy's is shared among its neighbours. The parts by angular momentum are those within its PAW sphere, which misses much of a diffuse orbital and can take in some of a neighbour's. Places are in Å from the defect's middle. They and the axes are in the Cartesian frame of the primitive cell below. A small v is a vacancy.", "notes": ["The quadrupole coupling of Al may be somewhat too small, through its PAW file."], "structure_in_HSE06": {"in_words": "One Mg lies on a 4-fold site of Al, with 3 N at 1.99 to 2.01 Å. A 4-fold site of N is empty, 1.96 Å from the Mg.", "atoms_as_element_x_y_z_spin": ["Mg -0.81 0.47 0.30 0.15", "N -2.39 -0.54 -0.34 0.01", "N -0.73 2.35 -0.34 0.01", "N -0.73 0.42 2.31 0.02", "Al 2.52 0.52 0.36 0.22", "Al 0.81 -2.45 0.36 0.22", "Al 0.81 -0.47 -2.65 0.10"]}, "spin_on_all_atoms_by_element": {"HSE06": {"Al": 0.57, "Mg": 0.15, "N": 0.27}, "DD-PBE0": {"Al": 0.57, "Mg": 0.15, "N": 0.27}, "r²SCAN": {"Al": 0.56, "Mg": 0.14, "N": 0.29}, "PBEsol": {"Al": 0.56, "Mg": 0.14, "N": 0.29}, "PBEsol on the mesh": {"Al": 0.55, "Mg": 0.14, "N": 0.31}}, "isotopes": {"²⁵Mg": {"I": "5/2", "γ/2π_MHz/T": -2.608, "Q_barn": 0.199, "natural_abundance_percent": 10.0, "tests_on_radicals": {"with s-like spin": {"all_electron_a_in_HSE06_MHz": -177, "VASP's_error_percent": {"HSE06": 0, "r²SCAN": -6, "PBEsol": 0}}, "VASP's_error_in_b_in_HSE06_percent": 1}}, "²⁷Al": {"I": "5/2", "γ/2π_MHz/T": 11.103, "Q_barn": 0.1466, "natural_abundance_percent": 100.0, "tests_on_radicals": {"with s-like spin": {"all_electron_a_in_HSE06_MHz": 640, "VASP's_error_percent": {"HSE06": -1, "r²SCAN": -5, "PBEsol": 0}}, "with pure p spin": {"all_electron_a_in_HSE06_MHz": -118, "VASP's_error_percent": {"HSE06": 4, "r²SCAN": 11, "PBEsol": -4}}, "VASP's_error_in_b_in_HSE06_percent": 0}}, "¹⁴N": {"I": "1", "γ/2π_MHz/T": 3.078, "Q_barn": 0.02044, "natural_abundance_percent": 99.632, "tests_on_radicals": {"with s-like spin": {"all_electron_a_in_HSE06_MHz": 127, "VASP's_error_percent": {"HSE06": 2, "r²SCAN": 13, "PBEsol": 5}}, "with pure p spin": {"all_electron_a_in_HSE06_MHz": 26.2, "VASP's_error_percent": {"HSE06": 6, "r²SCAN": 67, "PBEsol": 22}}, "VASP's_error_in_b_in_HSE06_percent": 3}}}, "about_the_shells": "No symmetry was imposed on the runs. The approximate point group has those of the crystal's operations that keep the nearby atoms within 0.07 Å (0.2 Å in a flexible network, if its bonds match), and the main spins and their couplings within 15%, in HSE06 or on a mesh if one was run. Spins and tensors are averaged over it, since the supercell and its k-point often have less symmetry than the defect. Where they split like nuclei by more than that, the group found is too low. A shell is the nuclei of one element that lie about as far from the defect's middle and whose principal values match within about 5% of the largest, by symmetry or by chance. Its values are their mean, and its place, neighbours and axis are those of one of them. Only the defect's own atoms, those with the most spin and the most strongly coupled are given, and none that lies nearly as close to the defect's image in the next cell. The values are for one frozen structure, whose spin can be gathered on fewer atoms than ESR finds. A real centre that hops or tunnels between like distortions shows their average, and one on another of the host's sites may differ.", "approximate_point_group": "Cs", "shells": [{"nucleus": "²⁵Mg", "count": 1, "role": "the defect's own", "place_Å": "-0.81 0.47 0.30", "from_the_nearest_atom_with_the_most_spin_Å": 3.33, "neighbours": "3 N at 1.99 to 2.01 Å", "spin_on_each_atom": {"HSE06": 0.153, "DD-PBE0": 0.153, "r²SCAN": 0.145, "PBEsol": 0.145, "PBEsol on the mesh": 0.142}, "spin_in_its_sphere_in_HSE06": {"s": 0.003, "p": 0.01, "d": 0.002}, "isotropic_a_MHz": {"HSE06": -7.67, "DD-PBE0": -7.56, "r²SCAN": -6.89, "PBEsol": -8.35, "PBEsol on the mesh": -6.76}, "axial_b_MHz": {"HSE06": -1.87, "DD-PBE0": -1.87, "r²SCAN": -1.9, "PBEsol": -1.78, "PBEsol on the mesh": -1.77}, "principal_values_in_HSE06_MHz": [-11.4, -5.83, -5.77], "axis_of_b_in_HSE06": "0.82 -0.47 -0.31", "quadrupole_coupling_eQVzz/h_MHz": {"HSE06": 24.0, "DD-PBE0": 23.9, "r²SCAN": 23.8, "PBEsol": 22.8, "PBEsol on the mesh": 22.6}, "η_in_HSE06": 0.19}, {"nucleus": "²⁷Al", "count": 2, "role": "the one with the most spin in HSE06", "place_Å": "2.52 0.52 0.36", "neighbours": "3 N at 1.83 to 1.85 Å", "spin_on_each_atom": {"HSE06": 0.219, "DD-PBE0": 0.218, "r²SCAN": 0.215, "PBEsol": 0.208, "PBEsol on the mesh": 0.206}, "spin_in_its_sphere_in_HSE06": {"s": 0.007, "p": 0.03, "d": 0.008}, "isotropic_a_MHz": {"HSE06": 59.5, "DD-PBE0": 58.8, "r²SCAN": 73.1, "PBEsol": 70.8, "PBEsol on the mesh": 66.6}, "axial_b_MHz": {"HSE06": 13.6, "DD-PBE0": 13.5, "r²SCAN": 13.5, "PBEsol": 13.2, "PBEsol on the mesh": 13.2}, "principal_values_in_HSE06_MHz": [86.7, 46.1, 45.8], "axis_of_b_in_HSE06": "0.81 0.49 0.33", "quadrupole_coupling_eQVzz/h_MHz": {"HSE06": 23.0, "DD-PBE0": 23.0, "r²SCAN": 21.7, "PBEsol": 21.9, "PBEsol on the mesh": 21.8}, "η_in_HSE06": 0.11}, {"nucleus": "²⁷Al", "count": 1, "place_Å": "0.81 -0.47 -2.65", "from_the_nearest_atom_with_the_most_spin_Å": 3.6, "neighbours": "3 N at 1.82 to 1.83 Å", "spin_on_each_atom": {"HSE06": 0.098, "DD-PBE0": 0.098, "r²SCAN": 0.093, "PBEsol": 0.097, "PBEsol on the mesh": 0.097}, "spin_in_its_sphere_in_HSE06": {"s": -0.001, "p": 0.007, "d": 0.005}, "isotropic_a_MHz": {"HSE06": -7.35, "DD-PBE0": -7.59, "r²SCAN": -4.02, "PBEsol": 0.48, "PBEsol on the mesh": 0.46}, "axial_b_MHz": {"HSE06": 4.15, "DD-PBE0": 4.14, "r²SCAN": 4.03, "PBEsol": 4.34, "PBEsol on the mesh": 4.48}, "principal_values_in_HSE06_MHz": [-11.5, -11.5, 0.95], "axis_of_b_in_HSE06": "0.01 0.00 1.00", "quadrupole_coupling_eQVzz/h_MHz": {"HSE06": 28.4, "DD-PBE0": 28.4, "r²SCAN": 27.0, "PBEsol": 27.0, "PBEsol on the mesh": 27.0}, "η_in_HSE06": 0.03}, {"nucleus": "²⁷Al", "count": 2, "caution": "Some of these results are doubtful; see the notes after them.", "place_Å": "5.49 0.43 0.30", "from_the_nearest_atom_with_the_most_spin_Å": 2.97, "neighbours": "4 N at 1.86 to 1.92 Å", "spin_on_each_atom": {"HSE06": 0.004, "DD-PBE0": 0.004, "r²SCAN": 0.004, "PBEsol": 0.004, "PBEsol on the mesh": 0.003}, "spin_in_its_sphere_in_HSE06": {"s": 0.001, "p": 0.001}, "isotropic_a_MHz": {"HSE06": 9.06, "DD-PBE0": 9.18, "r²SCAN": 9.79, "PBEsol": 10.6, "PBEsol on the mesh": 5.55}, "axial_b_MHz": {"HSE06": 0.64, "DD-PBE0": 0.64, "r²SCAN": 0.7, "PBEsol": 0.63, "PBEsol on the mesh": 0.68}, "principal_values_in_HSE06_MHz": [10.3, 8.48, 8.37], "axis_of_b_in_HSE06": "0.71 0.57 0.40", "quadrupole_coupling_eQVzz/h_MHz": {"HSE06": -3.48, "DD-PBE0": -3.48, "r²SCAN": -3.39, "PBEsol": -3.39, "PBEsol on the mesh": -3.3}, "η_in_HSE06": 0.87, "notes_on_the_results": {"caution": ["Between the one k-point and the mesh, PBEsol differs by over a third in this shell's largest hyperfine coupling, so every method is rough there."]}}, {"nucleus": "¹⁴N", "count": 2, "place_Å": "2.36 0.42 2.19", "from_the_nearest_atom_with_the_most_spin_Å": 1.85, "neighbours": "4 Al at 1.85 to 1.91 Å", "spin_on_each_atom": {"HSE06": 0.032, "DD-PBE0": 0.032, "r²SCAN": 0.033, "PBEsol": 0.032, "PBEsol on the mesh": 0.032}, "spin_in_its_sphere_in_HSE06": {"s": 0.002, "p": 0.021}, "isotropic_a_MHz": {"HSE06": 5.79, "DD-PBE0": 5.73, "r²SCAN": 6.66, "PBEsol": 5.0, "PBEsol on the mesh": 4.05}, "core's_part_of_a_in_HSE06_MHz": -1.52, "axial_b_MHz": {"HSE06": 1.71, "DD-PBE0": 1.72, "r²SCAN": 1.87, "PBEsol": 1.65, "PBEsol on the mesh": 1.68}, "principal_values_in_HSE06_MHz": [9.2, 4.11, 4.04], "axis_of_b_in_HSE06": "0.51 0.30 0.81", "quadrupole_coupling_eQVzz/h_MHz": {"HSE06": 0.46, "DD-PBE0": 0.46, "r²SCAN": 0.47, "PBEsol": 0.44, "PBEsol on the mesh": 0.41}, "η_in_HSE06": 0.25}, {"nucleus": "²⁷Al", "count": 2, "place_Å": "3.93 3.14 0.29", "from_the_nearest_atom_with_the_most_spin_Å": 2.98, "neighbours": "4 N at 1.87 to 1.92 Å", "spin_on_each_atom": {"HSE06": 0.003, "DD-PBE0": 0.003, "r²SCAN": 0.003, "PBEsol": 0.003, "PBEsol on the mesh": 0.003}, "spin_in_its_sphere_in_HSE06": {"s": 0.001, "p": 0.001, "d": 0.001}, "isotropic_a_MHz": {"PBEsol": 7.97, "PBEsol on the mesh": 5.16}, "axial_b_MHz": {"HSE06": 0.56, "DD-PBE0": 0.56, "r²SCAN": 0.61, "PBEsol": 0.56, "PBEsol on the mesh": 0.59}, "principal_values_in_HSE06_MHz": [7.93, 6.3, 6.23], "axis_of_b_in_HSE06": "0.84 0.40 0.36", "quadrupole_coupling_eQVzz/h_MHz": {"HSE06": -3.07, "DD-PBE0": -3.07, "r²SCAN": -3.0, "PBEsol": -2.98, "PBEsol on the mesh": -2.92}, "η_in_HSE06": 0.88}, {"nucleus": "¹⁴N", "count": 2, "place_Å": "2.37 -3.16 -0.31", "from_the_nearest_atom_with_the_most_spin_Å": 1.84, "neighbours": "4 Al at 1.84 to 1.92 Å", "spin_on_each_atom": {"HSE06": 0.025, "DD-PBE0": 0.025, "r²SCAN": 0.026, "PBEsol": 0.025, "PBEsol on the mesh": 0.027}, "spin_in_its_sphere_in_HSE06": {"s": 0.002, "p": 0.015}, "isotropic_a_MHz": {"HSE06": 4.62, "DD-PBE0": 4.58, "r²SCAN": 5.28, "PBEsol": 4.07, "PBEsol on the mesh": 2.99}, "core's_part_of_a_in_HSE06_MHz": -1.09, "axial_b_MHz": {"HSE06": 1.27, "DD-PBE0": 1.28, "r²SCAN": 1.4, "PBEsol": 1.22, "PBEsol on the mesh": 1.37}, "principal_values_in_HSE06_MHz": [7.16, 3.37, 3.34], "axis_of_b_in_HSE06": "-0.43 0.90 0.05", "quadrupole_coupling_eQVzz/h_MHz": {"HSE06": 0.34, "DD-PBE0": 0.34, "r²SCAN": 0.36, "PBEsol": 0.33, "PBEsol on the mesh": 0.31}, "η_in_HSE06": 0.57}, {"nucleus": "²⁷Al", "count": 1, "place_Å": "0.80 -0.46 2.82", "from_the_nearest_atom_with_the_most_spin_Å": 3.16, "neighbours": "4 N at 1.84 to 1.90 Å", "spin_on_each_atom": {"HSE06": 0.004, "DD-PBE0": 0.004, "r²SCAN": 0.002, "PBEsol": 0.005, "PBEsol on the mesh": 0.005}, "spin_in_its_sphere_in_HSE06": {"s": 0.001, "p": -0.001}, "isotropic_a_MHz": {"HSE06": 6.05, "DD-PBE0": 6.14, "r²SCAN": 6.87, "PBEsol": 7.11, "PBEsol on the mesh": 9.03}, "axial_b_MHz": {"HSE06": 0.36, "DD-PBE0": 0.36, "r²SCAN": 0.29, "PBEsol": 0.43, "PBEsol on the mesh": 0.41}, "principal_values_in_HSE06_MHz": [6.77, 5.7, 5.68], "axis_of_b_in_HSE06": "-0.14 0.08 0.99", "quadrupole_coupling_eQVzz/h_MHz": {"HSE06": -4.39, "DD-PBE0": -4.39, "r²SCAN": -4.27, "PBEsol": -4.26, "PBEsol on the mesh": -4.2}, "η_in_HSE06": 0.53}], "agreement_between_methods": {"about": "Each is against HSE06. The overlap is 1 − Σ|s − s′|/Σ(|s| + |s′|) over all atoms, and is 1 where their spins are the same. The counts and the mean are over the shells above that have a principal value of 5 MHz or more in HSE06, and the mean is of the changes' sizes, in the principal value whose axis lies nearest to that of HSE06's largest. DD-PBE0 has nearly HSE06's share of exact exchange in this host, so their agreement is little test.", "DD-PBE0": {"overlap_of_the_atoms'_spins": 1.0, "shells_with_the_same_sign_of_a": "8 of 8", "same_strongest_shell": true, "mean_change_in_the_largest_principal_value_percent": 1}, "r²SCAN": {"overlap_of_the_atoms'_spins": 0.97, "shells_with_the_same_sign_of_a": "8 of 8", "same_strongest_shell": true, "mean_change_in_the_largest_principal_value_percent": 13}, "PBEsol": {"overlap_of_the_atoms'_spins": 0.97, "shells_with_the_same_sign_of_a": "7 of 8", "same_strongest_shell": true, "mean_change_in_the_largest_principal_value_percent": 19}}, "host_crystal": {"space_group": "P6_3mc", "primitive_cell_Å": ["3.1071 0.0000 0.0000", "-1.5536 2.6908 0.0000", "0.0000 0.0000 4.9789"], "supercell_matrix": [[-4, 0, 0], [1, -2, 2], [2, 5, 0]], "nearest_image_Å": 12.4}, "run_times": ["a rough start in PBEsol or PBEsol+U, an HSE06 relaxation, and the couplings in HSE06 and then in the three other methods, and in PBEsol on a mesh, in VASP (159 atoms): 2,611 s on 16 vCPUs (AMD EPYC)."]}